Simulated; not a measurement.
{"formula": "RbBe2AlF8", "space_group": "R-3m", "property": "band gap", "method": {"name": "HSE06, without phonons or spin–orbit coupling, but for the values that name the coupling", "program": "dft"}, "notes": ["Coordinates of k are in the reciprocal axes of the conventional cell."], "values": {"band_gap_eV": 9.06, "gap_type": "indirect", "valence_top_at": "zone-boundary point k = (0, 0, 1.5)", "conduction_bottom_at": "Γ", "least_direct_gap_eV": 9.18, "least_direct_gap_at": "Γ", "band_gap_with_spin_orbit_eV": 9.04}, "structure": {"cell": {"a": 5.03, "c": 23.378}, "sites": [["Rb", "3a", 0, 0, 0], ["Be", "6c", 0, 0, 0.2365], ["Al", "3b", 0, 0, 0.5], ["F", "6c", 0, 0, 0.2999], ["F", "18h", 0.1667, 0.8333, 0.2118]], "relaxed_in": "r²SCAN", "starting_structure": "a calculated one from the Alexandria database"}, "ground_state": {"method": "r²SCAN", "program": "dft", "energy_above_hull_meV_per_atom": 23, "band_gap_eV": 7.68, "magnetic_order": "none"}, "notes_on_the_results": {"notes": ["The gap with spin–orbit coupling is HSE06's, less the 0.02 eV that the coupling takes from the gap in r²SCAN on this structure."], "on_the_method": {"known_error": "In our tests on 19 halides to which it gave over 6 eV, HSE06 was 2 eV narrower than the measured gap on average."}}, "run_times": {"this_property": ["HSE06 single point with band energies (12 atoms, 32 k-points, bands at 1 k-point): 6 s on 16 vCPUs (AMD EPYC).", "r²SCAN+SOC single point with band energies (12 atoms, 64 k-points, with a search for the band edges over many further k-points): 8 s on 16 vCPUs (Intel Xeon).", "Together these used 3.7 vCPU-minutes.", "Of these, the runs added for a study of the band edges with spin–orbit coupling (methods run: r²SCAN+SOC) used 2.1 vCPU-minutes.", "A calculation may also rest on runs that weren't added for it."]}}